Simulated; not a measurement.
{"formula": "Cs2RbTbCl6", "space_group": "P2_1/c", "property": "refractive index and optical absorption", "method": {"name": "r²SCAN+rVV10 by independent particles, moved to HSE06's gap, without excitons, local fields, phonons or spin–orbit coupling", "program": "our DFT code", "known_error": "We have no test with 4f electrons held in the core, and in our tests on 54 other crystals with direct gaps over 1.2 eV, it missed the refractive index measured below the gap by 3% on average."}, "notes": ["The 4f electrons of Tb are held in the core, so every transition from or to them is missing, and the real crystal can absorb light below these onsets.", "The onsets rest on HSE06's gap, which is too narrow in such halides, and leave out excitons, which lower a real edge and so take back part of that error. In our tests on five, that gap lay from 1.5 eV under the measured edge of absorption to 0.3 above it.", "The remaining notes are on the crystal's structure and ground state.", "Tb is calculated as trivalent, with its 4f electrons held in the core, so their moment and levels are left out. Its PAW file is pslibrary's, regenerated with an added f projector that was set by agreement with VASP.", "The gap in r²SCAN+rVV10 is usually too narrow, but the 4f levels that are left out, above all Pr's and Tb's, can really lie inside a wide gap, and make the real one narrower still."], "structure": {"cell": {"a": 7.675, "b": 8.198, "c": 13.578, "beta": 123.94}, "sites": [["Cs", "4e", 0.229, 0.0658, 0.7511], ["Rb", "2a", 0, 0, 0], ["Tb", "2d", 0.5, 0, 0.5], ["Cl", "4e", 0.1772, 0.1731, 0.4628], ["Cl", "4e", 0.2865, 0.7253, 0.4573], ["Cl", "4e", 0.3514, 0.0213, 0.272]], "relaxed_in": "r²SCAN+rVV10", "starting_structure": "a calculated one from the Alexandria database"}, "values": {"refractive_index_at_long_wavelengths": 1.62, "electronic_permittivity": 2.63, "refractive_index_at_589_nm": 1.64, "birefringence_at_long_wavelengths": 0.005, "birefringence_at_589_nm": 0.005, "abbe_number": 46, "onset_of_direct_absorption_at_1_per_μm_eV": 6.92, "onset_above_band_gap_eV": 0.14, "onset_of_direct_absorption_at_10_per_μm_eV": 7.04, "direct_absorption_at_589_nm_per_μm": 0, "efficiency_of_an_ideal_solar_cell_0.5_μm_thick_by_direct_absorption_percent": 0.0}, "ground_state": {"method": "r²SCAN+rVV10", "program": "our DFT code", "energy_above_hull_meV_per_atom": 15, "magnetic_order_without_4f_moments": "none"}, "notes_on_the_results": {"notes": ["Every transition is moved up by 0.89 eV, which makes the least direct gap 6.86 eV, as in HSE06. The band gap in HSE06 is 6.79 eV, and without phonons nothing is absorbed between the two.", "The transition across r²SCAN+rVV10's least direct gap, at Γ, is forbidden or nearly so: its Kane energy 2|p|²/m is under 0.01 eV. The first transition at that point whose mean Kane energy is 1 eV or more lies 0.12 eV higher.", "The polarisations' onsets lie close together: their spread, from where one reaches 1 per μm to where all do, is 0.01 eV.", "Up to 14 eV, the mean ε₂, smoothed by 0.1 eV, has peaks of 5.0 at 7.4 eV, 3.6 at 10.0 eV and 2.3 at 12.7 eV."]}, "run_times": {"this_property": ["Our DFT code, HSE06 single point with band energies (20 atoms, 8 k-points, bands at 4 k-points): 3.0 min on 32 vCPUs (Intel Xeon).", "Our DFT code, r²SCAN+rVV10 single point with independent-particle optics (20 atoms, 24 k-points, 12-point k-mesh for the optics, 221 bands, k·p interpolation between the k-points): 63 s on 16 vCPUs (Intel Xeon).", "Our DFT code, r²SCAN+rVV10 single point with independent-particle optics (20 atoms, 24 k-points, 1 k-point for the optics, 83 empty bands): 31 s on 16 vCPUs (Intel Xeon).", "Together these used 2.0 vCPU-hours."]}}